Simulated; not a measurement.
{"formula": "USnS3", "space_group": "Pnma", "property": "magnetic ground state among collinear orders", "method": {"name": "r²SCAN+rVV10", "program": "dft", "known_error": "On compounds of Ce, Yb and the actinides in our tests, it told rightly whether a magnet has a net moment or is an antiferromagnet in 29 of 41, and gave moments to 30 of 43 that have no magnetic order. Its competing phases and elements may have used any of our builds. Put on one zero, their energies agreed within 0.13 meV per atom in nine of ten, but about one magnetic run in fifty ended in another state."}, "notes": ["The moments are spins alone, and a site's is that within a sphere whose radius is about 0.4 of its atom's shortest bond.", "A label such as S1 counts that element's sites, in the structure's order.", "The values with spin–orbit coupling rest on a further run, with no atom moved and the spins started along c. All the others leave it out. A small change in an actinide's spin doesn't show that the coupling matters little.", "The polarisation is averaged over about 0.1 eV.", "A partly filled 5f shell has several states in r²SCAN, and a calculation can end in one that is up to 0.1 eV per atom above the lowest, with another gap and another ranking of the magnetic orders.", "The moments on uranium are the spins alone, without the orbital moment, which opposes the spin and is usually as large or larger. The real moments on uranium, and their order, may be quite different, or they may vanish.", "r²SCAN+rVV10 can give a metal moments that are too large, or that the real one lacks, and can choose the wrong order."], "caution": "Some of these results are doubtful; see the notes after them.", "structure": {"cell": {"a": 9.787, "b": 3.998, "c": 13.924}, "sites": [["U", "4c", 0.1703, 0.25, 0.0476], ["Sn", "4c", 0.0357, 0.25, 0.6636], ["S", "4c", 0.1619, 0.25, 0.4925], ["S", "4c", 0.301, 0.25, 0.2149], ["S", "4c", 0.4982, 0.25, 0.6058]], "relaxed_in": "r²SCAN+rVV10", "starting_structure": "a calculated one from the Alexandria database"}, "values": {"magnetic_order": "ferromagnetic", "kind_of_order_is_decided_in_this_method": false, "net_moment_μB_per_formula_unit": 2.0, "magnetisation_T": 0.17, "site_moments_μB": {"U": 1.9, "S1": -0.06, "S2": -0.04, "S3": -0.08}, "spin_polarisation_at_fermi_level_percent": 100, "whole_band_gap_of_the_insulating_spin_eV": 2.25, "with_spin_orbit": {"sizes_of_spin_moments_μB": {"U": 1.76}, "net_spin_moment_μB_per_formula_unit": 1.88}, "without_it_on_the_same_k_points": {"sizes_of_spin_moments_μB": {"U": 1.9}, "net_spin_moment_μB_per_formula_unit": 2.0}, "list_of_orders": [{"order": "parallel spins", "energy_meV_per_magnetic_atom": 0}, {"order": "spins opposed in none of the U–U pairs at 4.00 Å, none at 4.11 Å, none at 6.88 Å, all at 7.41 Å and all at 7.47 Å", "energy_meV_per_magnetic_atom": 0.6}, {"order": "spins opposed in none of the U–U pairs at 4.00 Å, none at 4.11 Å, all at 6.88 Å, half at 7.41 Å and half at 7.47 Å", "energy_meV_per_magnetic_atom": 1.8}, {"order": "spins opposed in all of the U–U pairs at 4.00 Å, half at 4.11 Å, half at 6.88 Å, half at 7.41 Å and none at 7.47 Å", "energy_meV_per_magnetic_atom": 10.8}]}, "ground_state": {"method": "r²SCAN+rVV10", "program": "dft", "energy_above_hull_meV_per_atom": 67}, "notes_on_the_results": {"notes": ["By their coarse meshes of k-points, the list's energies can be several meV off.", "The magnetic order is undecided, since the lowest states are too close to rank with confidence. One of them has opposed spins and no net moment, and the values are for another.", "This is the lowest state found from 12 collinear starts. The list's distances and energies, per U, are from rougher runs with fewer k-points, on the structure relaxed from parallel spins. With the two compared states relaxed and with the full k-points, the best other state (spins opposed in all of the pairs at 4.00 Å, half at 4.11 Å, half at 6.88 Å, half at 7.41 Å and none at 7.47 Å) lies 0.2 meV per U higher. The gap depends on the order: in r²SCAN+rVV10 and on the same k-points, another state, with opposed spins and no net moment, has a gap of 0.71 eV. The list leaves out further states, from +10.9 up.", "The best other state, which lay at +10.8 meV per U in the rougher runs, has relaxed into a structure that differs from the ground state's by a strain of up to 1.5% and shifts of up to 0.04 Å. A start with parallel spins that is relaxed from there reaches no clearly lower form.", "It is a half-metal, with its gap in the minority spin. r²SCAN puts the filled 5f levels of uranium too high and the empty ones too low, which can close a gap, and then makes its magnetic order and spin polarisation unreliable."]}}